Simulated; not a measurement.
{"material": "amorphous SiO₂/largely crystalline HfO₂ with an oxide layer of 50% Ag and 50% Tl", "family": "dipole layers between amorphous silica and largely crystalline hafnia", "design": {"dopant": "Ag", "codopant": "Tl", "share": 50}, "added_cations_1e14_per_cm2": {"Ag": 3.63, "Tl": 3.63}, "method": "Learned potentials made this structure. NEP89 quenched the two films, and PET-MAD relaxed them, and then, with every mass set to 25 u, melted the middle of the stack at 5000 K, held it at 3200 K for 4.5 ps, cooled it to 1400 K in 9 ps and then to 100 K, and relaxed it. r²SCAN at 500 eV (PAW, Γ point, dipole correction) then relaxed it for up to 12 steps, towards 0.12 eV/Å. Atoms tagged 0 stayed where the potentials put them, and those tagged 2 moved as one body. The undoped stacks' and crystalline oxides' values were calculated beforehand in the DFT code, with the same PAW files. A threshold shift is the vacuum step of a blank, which is the same stack with a layer of HfO₂, less this stack's.", "check_against_measurements": "This method missed its check: for six elements, differences between mean shifts were 0.32 V off, where 0.25 was allowed and predicting no change gives 0.44. That supports a large change's direction, and not its size. The other quantities are unchecked. No measured shift was compared for Ag. No measured shift was compared for Tl.", "limits": "There is no silicon channel, gate metal or fixed charge, and the layer was put at the interface by hand. The potentials have no explicit long-range electrostatics. PET-MAD's energies favour large dipoles more than r²SCAN's do, so it probably exaggerates differences between layers. The slab's free faces can set its gap. The melt's height is fixed by an assumed volume for each oxide, which the added thickness mostly repeats.", "note": "This is one small glass. Its step scatters from glass to glass by 0.6 to 1.2 V, depending on the layer, so only the mean of many is a prediction. A state's shares are as the DFT code divides it among the atoms, and another division would give other shares.", "zero_of_the_shifts": "The blank only adds HfO₂ to HfO₂, which should shift nothing, yet its vacuum step lies 0.26 ± 0.05 V from that of the stack with no layer, for an unknown cause. So the zero of these shifts is unsure by about that much, and those from the blank were mostly more negative than the measured ones.", "threshold_shift_of_all_cells_V": {"mean": -0.949, "standard_error": 0.081, "cells": 123, "mean_from_the_stack_with_no_layer": -0.672}, "r2SCAN": {"vacuum_step_hafnia_less_silica_eV": -0.505, "slab_gap_eV": 1.228, "highest_filled_state_shares": {"O": 0.58, "Si": 0.0, "Hf": 0.05, "Tl": 0.19, "Ag": 0.18}, "lowest_empty_state_shares": {"O": 0.3, "Si": 0.0, "Hf": 0.02, "Tl": 0.23, "Ag": 0.44}, "threshold_shift_V": -1.35, "largest_force_left_eV_per_angstrom": 0.084, "dopants": {"Ag": {"effective_coordination_number": 2.52, "oxygen_bond_angstrom": 2.211, "share_of_its_oxygens_on_Si": 0.1, "share_of_its_oxygens_on_Hf": 1.0}, "Tl": {"effective_coordination_number": 2.81, "oxygen_bond_angstrom": 2.5, "share_of_its_oxygens_on_Si": 0.2, "share_of_its_oxygens_on_Hf": 0.9}}, "Si_O_Si_bridges": 46, "oxygens_on_one_Si": 4, "O_O_bonds": 0}, "structure_from_the_learned_potentials": {"cell_angstrom": [10.5, 10.5, 29.0], "elements": "O O O O O O O O O O Si O O Si O Si O Si Si Si O O Si O Si Si O O O O O O O O O Si Si Si Si O O O O Si Si Si Si O O O O O O Si O Si Si Si O Si Si O O O Si O O O O O O O Hf O O Hf O O O Hf Hf O Hf O Hf Hf Hf Hf O Hf O O Hf O O O Hf Hf Hf O O O O O O O O O O O O Hf Hf O Hf Hf O O O Hf O O Hf O O O O O Hf O O O O O O Hf O O Hf O O O O Hf Tl O Ag O Ag Ag Tl Tl Tl O Ag O", "tags": "000000101001100110010111001110000001011111110011010100101011101010111111111211222211112211212122112222211112221211221211111121212122122122112222111111111111", "positions_angstrom": [[5.554, 1.892, 6.338], [6.562, 4.452, 5.83], [10.26, 9.547, 7.776], [0.335, 1.472, 8.894], [4.855, 10.169, 7.703], [3.696, 0.195, 5.362], [9.63, 4.502, 11.809], [0.95, 10.071, 5.449], [1.92, 9.259, 12.624], [6.982, 8.707, 7.804], [5.445, 3.518, 6.632], [3.475, 7.601, 13.652], [4.816, 1.224, 11.409], [2.313, 3.588, 6.266], [0.058, 5.784, 8.041], [3.524, 7.105, 9.671], [8.077, 6.577, 12.135], [0.138, 5.9, 6.427], [1.889, 1.726, 8.498], [4.662, 6.554, 14.142], [4.656, 7.613, 8.608], [2.02, 7.08, 9.061], [3.412, 8.634, 12.427], [8.006, 3.736, 9.748], [2.177, 0.62, 5.822], [10.296, 10.442, 9.104], [7.097, 4.123, 12.183], [2.018, 1.138, 11.882], [8.717, 2.066, 11.678], [8.821, 9.131, 5.745], [3.919, 3.954, 6.174], [5.776, 3.847, 8.222], [0.394, 7.495, 6.077], [2.238, 0.575, 7.431], [6.264, 9.827, 5.562], [5.661, 10.331, 11.48], [7.304, 8.705, 6.19], [3.318, 1.812, 11.141], [0.789, 6.064, 9.445], [2.212, 5.531, 12.435], [8.877, 0.038, 9.909], [6.425, 5.716, 10.235], [3.505, 8.132, 10.916], [2.679, 4.8, 11.122], [7.601, 5.665, 6.272], [6.919, 4.729, 9.026], [8.68, 0.477, 11.469], [4.778, 9.526, 12.594], [7.612, 5.646, 7.895], [3.806, 5.63, 10.265], [9.173, 5.46, 5.826], [10.021, 10.468, 12.302], [2.057, 3.175, 7.814], [10.387, 9.056, 6.233], [0.881, 9.842, 10.192], [5.102, 0.3, 6.218], [6.726, 5.687, 11.84], [5.566, 8.991, 8.568], [1.42, 4.696, 10.074], [1.067, 10.309, 11.739], [8.391, 3.583, 11.329], [7.103, 7.134, 5.735], [5.519, 6.152, 12.786], [1.957, 2.213, 5.4], [9.686, 6.138, 12.007], [1.336, 4.87, 5.916], [5.778, 9.555, 10.071], [10.43, 6.609, 13.344], [3.348, 3.369, 11.498], [10.293, 6.702, 10.581], [3.034, 1.574, 9.59], [7.21, 10.496, 12.001], [1.72, 5.978, 14.376], [1.345, 1.566, 20.006], [6.421, 9.269, 17.939], [1.34, 7.106, 22.106], [4.857, 6.777, 20.02], [5.049, 2.904, 16.14], [8.34, 5.74, 23.581], [10.09, 4.441, 23.21], [4.843, 1.857, 22.108], [4.843, 5.738, 23.578], [8.186, 8.017, 18.127], [5.085, 4.278, 19.284], [1.332, 2.92, 18.408], [6.575, 0.289, 19.461], [6.588, 9.69, 23.208], [6.593, 4.444, 23.208], [8.298, 6.932, 19.978], [4.666, 2.664, 18.045], [6.589, 8.217, 21.816], [1.333, 4.294, 19.906], [1.34, 1.855, 22.11], [8.231, 8.365, 16.102], [1.339, 8.546, 23.631], [8.338, 0.488, 23.585], [4.849, 8.059, 18.428], [10.066, 0.414, 19.508], [10.088, 9.692, 23.209], [3.091, 2.967, 21.824], [10.091, 2.967, 21.822], [8.337, 8.547, 23.628], [4.844, 3.297, 23.635], [3.283, 6.678, 17.983], [1.113, 9.569, 19.137], [6.585, 6.683, 17.963], [2.974, 3.98, 17.971], [4.837, 0.488, 23.58], [10.09, 8.217, 21.818], [3.09, 8.218, 21.818], [1.518, 7.374, 15.939], [8.34, 7.105, 22.103], [3.142, 5.358, 19.491], [8.539, 9.647, 19.187], [4.839, 7.106, 22.104], [3.092, 4.441, 23.21], [2.979, 1.465, 17.957], [1.341, 5.736, 23.579], [4.796, 9.516, 19.83], [6.694, 5.455, 19.59], [8.353, 4.445, 19.476], [3.737, 5.398, 14.742], [1.601, 7.854, 17.94], [1.462, 6.81, 19.813], [8.341, 3.298, 23.635], [8.324, 1.496, 20.034], [10.088, 5.688, 21.623], [6.455, 1.569, 17.976], [8.34, 1.855, 22.11], [4.772, 1.528, 19.931], [1.34, 3.295, 23.638], [3.083, 0.439, 21.624], [3.236, 9.183, 17.863], [3.09, 5.69, 21.624], [10.086, 0.439, 21.625], [3.033, 0.102, 19.435], [4.84, 8.546, 23.632], [6.588, 0.44, 21.624], [10.129, 5.519, 19.435], [10.41, 4.25, 17.839], [1.337, 0.487, 23.582], [6.592, 5.69, 21.621], [6.593, 2.968, 21.821], [3.089, 9.693, 23.209], [9.556, 1.416, 15.569], [1.081, 4.319, 15.05], [9.544, 4.539, 15.751], [10.06, 7.106, 18.042], [8.28, 2.858, 17.884], [6.835, 3.795, 15.64], [3.17, 2.8, 14.642], [6.259, 9.945, 15.442], [7.583, 6.354, 15.372], [5.64, 7.341, 15.147], [10.184, 8.268, 15.281], [10.378, 1.464, 17.808]]}, "structure_after_r2SCAN": {"cell_angstrom": [10.5, 10.5, 29.0], "elements": "O O O O O O O O O O Si O O Si O Si O Si Si Si O O Si O Si Si O O O O O O O O O Si Si Si Si O O O O Si Si Si Si O O O O O O Si O Si Si Si O Si Si O O O Si O O O O O O O Hf O O Hf O O O Hf Hf O Hf O Hf Hf Hf Hf O Hf O O Hf O O O Hf Hf Hf O O O O O O O O O O O O Hf Hf O Hf Hf O O O Hf O O Hf O O O O O Hf O O O O O O Hf O O Hf O O O O Hf Tl O Ag O Ag Ag Tl Tl Tl O Ag O", "tags": "000000101001100110010111001110000001011111110011010100101011101010111111111211222211112211212122112222211112221211221211111121212122122122112222111111111111", "positions_angstrom": [[5.554, 1.892, 6.338], [6.562, 4.452, 5.83], [10.26, 9.547, 7.776], [0.335, 1.472, 8.894], [4.855, 10.169, 7.703], [3.696, 0.195, 5.362], [9.641, 4.444, 11.729], [0.95, 10.071, 5.449], [1.963, 9.085, 12.578], [6.982, 8.707, 7.804], [5.445, 3.518, 6.632], [3.632, 7.515, 13.769], [4.827, 1.188, 11.413], [2.313, 3.588, 6.266], [0.058, 5.784, 8.041], [3.571, 7.017, 9.667], [8.098, 6.519, 12.11], [0.138, 5.9, 6.427], [1.889, 1.726, 8.498], [4.684, 6.31, 14.218], [4.656, 7.613, 8.608], [2.045, 7.062, 9.106], [3.494, 8.475, 12.484], [7.994, 3.696, 9.71], [2.177, 0.62, 5.822], [10.296, 10.442, 9.104], [7.111, 4.06, 12.139], [2.065, 1.006, 11.91], [8.747, 2.005, 11.65], [8.821, 9.131, 5.745], [3.919, 3.954, 6.174], [5.776, 3.847, 8.222], [0.394, 7.495, 6.077], [2.238, 0.575, 7.431], [6.264, 9.827, 5.562], [5.669, 10.289, 11.5], [7.304, 8.705, 6.19], [3.319, 1.75, 11.159], [0.808, 6.039, 9.436], [2.314, 5.657, 12.221], [8.879, 0.0, 9.898], [6.428, 5.702, 10.241], [3.65, 7.923, 10.994], [2.713, 4.736, 11.007], [7.601, 5.665, 6.272], [6.919, 4.729, 9.026], [8.701, 0.413, 11.463], [4.793, 9.471, 12.601], [7.612, 5.646, 7.895], [3.846, 5.474, 10.078], [9.173, 5.46, 5.826], [10.054, 10.363, 12.268], [2.057, 3.175, 7.814], [10.387, 9.056, 6.233], [0.905, 9.808, 10.156], [5.102, 0.3, 6.218], [6.748, 5.633, 11.838], [5.566, 8.991, 8.568], [1.411, 4.637, 10.017], [1.117, 10.183, 11.721], [8.401, 3.517, 11.281], [7.103, 7.134, 5.735], [5.604, 6.107, 12.849], [1.957, 2.213, 5.4], [9.686, 6.072, 11.937], [1.336, 4.87, 5.916], [5.779, 9.548, 10.07], [10.458, 6.491, 13.268], [3.287, 3.309, 11.525], [10.289, 6.675, 10.54], [3.016, 1.558, 9.605], [7.23, 10.445, 12.002], [1.718, 5.657, 14.168], [1.691, 0.407, 19.74], [6.814, 8.126, 17.707], [1.688, 5.91, 21.828], [5.183, 5.636, 19.677], [5.395, 1.894, 15.904], [8.687, 4.544, 23.304], [10.438, 3.245, 22.932], [5.19, 0.661, 21.831], [5.19, 4.542, 23.3], [8.562, 6.868, 17.893], [5.408, 3.129, 19.004], [1.689, 1.736, 18.152], [6.916, -0.898, 19.2], [6.936, 8.494, 22.93], [6.94, 3.248, 22.931], [8.644, 5.738, 19.713], [5.004, 1.527, 17.785], [6.936, 7.021, 21.538], [1.677, 3.134, 19.604], [1.687, 0.659, 21.832], [8.668, 7.332, 15.924], [1.686, 7.35, 23.353], [8.686, -0.708, 23.307], [5.184, 6.911, 18.015], [10.404, -0.739, 19.262], [10.436, 8.496, 22.931], [3.438, 1.771, 21.546], [10.438, 1.771, 21.544], [8.684, 7.351, 23.35], [5.191, 2.101, 23.357], [3.526, 5.557, 17.672], [1.461, 8.422, 18.956], [6.966, 5.526, 17.665], [3.297, 2.847, 17.65], [5.184, -0.708, 23.303], [10.438, 7.021, 21.541], [3.438, 7.022, 21.541], [1.534, 6.884, 15.784], [8.687, 5.909, 21.825], [3.464, 4.243, 19.188], [8.914, 8.463, 18.987], [5.187, 5.91, 21.826], [3.439, 3.245, 22.933], [3.334, 0.329, 17.703], [1.688, 4.54, 23.301], [5.155, 8.344, 19.506], [7.016, 4.314, 19.306], [8.661, 3.273, 19.166], [3.717, 5.075, 14.529], [1.882, 6.803, 17.751], [1.778, 5.641, 19.59], [8.688, 2.102, 23.357], [8.662, 0.345, 19.734], [10.435, 4.492, 21.345], [6.772, 0.367, 17.656], [8.688, 0.659, 21.832], [5.138, 0.359, 19.65], [1.687, 2.099, 23.36], [3.43, -0.757, 21.346], [3.56, 8.072, 17.612], [3.438, 4.494, 21.346], [10.433, -0.757, 21.347], [3.414, -1.055, 19.176], [5.187, 7.35, 23.354], [6.935, -0.756, 21.346], [10.455, 4.337, 19.172], [10.725, 3.033, 17.552], [1.684, -0.709, 23.305], [6.939, 4.493, 21.343], [6.94, 1.772, 21.543], [3.436, 8.497, 22.931], [9.874, 0.432, 15.368], [1.065, 3.95, 14.576], [9.738, 3.632, 15.643], [10.402, 5.894, 17.796], [8.559, 1.689, 17.599], [7.076, 2.946, 15.429], [3.269, 2.507, 14.707], [6.761, 9.2, 15.416], [7.71, 5.519, 15.132], [5.635, 6.734, 15.454], [10.414, 8.218, 14.889], [10.742, 0.28, 17.542]]}, "run_times": ["melt and quench of 2 cells with the learned potential PET-MAD, 64 runs (156 atoms): 1,989 to 6,281 s each on 4 vCPUs (AMD EPYC, Intel Xeon).", "r²SCAN relaxation, 124 runs (156 atoms): 122 to 889 s each on 16 vCPUs (AMD EPYC, Intel Xeon).", "HSE06 single point, 4 runs (156 atoms): 450 to 810 s each on 16 vCPUs (AMD EPYC, Intel Xeon)."]}